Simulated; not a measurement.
{"formula": "Sr2Au2Pb", "space_group": "Cmmm", "property": "optical response and colour of a metal", "method": {"name": "r²SCAN", "program": "dft", "known_error": "In our tests on 21 metals, its reflectance near 633 nm missed the measured one by 4 percentage points in the median, but by 19 to 28 in copper, TiN and AuAl₂, and in an earlier test by 38 in VN."}, "notes": ["The spectrum is that of independent particles, without local fields or spin–orbit coupling. The free electrons' damping isn't calculated, but taken as 0.1 eV. The transitions between bands are smeared by 0.1 eV, and their lifetimes, which would smooth peaks and dips, are left out.", "r²SCAN puts the filled d bands of Au too high, so any transitions from them begin too low, in a true metal by some tenths of an eV.", "The lowest plasmon is taken as the first energy at which ε₁ rises through zero with an ε₂ under 2, or under 5 if that zero is sharp. The strongest peak of energy loss can lie far higher. Over 8 eV ε₁ often grazes zero, so the plasmon can be many eV wide, and another zero could have counted. Its energy hasn't been tested against measurement."], "caution": "The crystal's structure or ground state is in some doubt; see the notes after the results.", "structure": {"cell": {"a": 4.596, "b": 15.652, "c": 3.979}, "sites": [["Sr", "4i", 0, 0.1297, 0], ["Au", "4j", 0, 0.3019, 0.5], ["Pb", "2c", 0.5, 0, 0.5]], "relaxed_in": "r²SCAN", "starting_structure": "a guess, made by putting other elements into another crystal's structure, and relaxing or resizing it with learned potentials"}, "values": {"unscreened_plasma_energy_of_free_electrons_eV": 4.87, "least_unscreened_plasma_energy_over_polarisations_eV": 3.95, "polarisation_of_plasmon_and_onset": "along a", "lowest_plasmon_eV": 8.47, "interband_onset_eV": null, "reflectance_percent": {"450 nm": 44, "550 nm": 44, "633 nm": 50, "650 nm": 53}, "permittivity_at_633_nm": {"ε1": -1.6, "ε2": 10}, "interband_ε2": {"0.5 eV": 40, "0.75 eV": 15, "1 eV": 15, "1.25 eV": 14, "1.5 eV": 11, "2 eV": 10, "3 eV": 6.3, "5 eV": 4.8}, "plasmonic_quality_−ε1/ε2_at_633_nm": 0.15, "colour_CIELAB": {"L*": 73, "a*": 3, "b*": 1, "C*": 3}, "sunlight_absorbed_by_an_opaque_piece_percent": 39, "daylight_through_a_10_nm_film_percent": 46, "width_of_hyperbolic_range_eV": 0.17, "absorption_of_a_small_sphere_in_water_um2_per_um3": {"400 to 700 nm": 24, "700 to 1350 nm": 9.0}, "mean_interband_ε2_from_800_to_2500_nm": 17}, "ground_state": {"method": "r²SCAN", "program": "dft", "energy_above_hull_meV_per_atom": 0, "magnetic_order": "none"}, "notes_on_the_results": {"notes": ["A reflectance is a flat surface's at normal incidence, and the colour is that of its mirror reflection in daylight. They and ε are means over polarisations. The film is free-standing, and the sunlight is AM1.5G. The sphere is far smaller than the wavelength, and a value for a range is a mean over photon energy.", "The crystal is so anisotropic that the film is calculated from the whole tensor of ε, and not from its mean. The film's value is the daylight that passes through flat grains which are much wider than the wavelength, averaged over all their orientations, for unpolarised light that falls face on. A single crystal 10 nm thick would pass 29 to 58%, depending on its orientation. A film whose grains are far smaller than its thickness would pass 39%, by Bruggeman's effective medium. We haven't tested either model of the grains against a measured film, and grains of a size between them can give a value outside both.", "The free electrons' plasma energy is 4.87 eV (5.4 along a, 4.0 along b and 5.2 along c). The plasmon is given for light polarised along a, where the crystal conducts best. That polarisation's ε₁ first rises through zero at 1.94 eV, but with an ε₂ of 7.9 that is too damped to count as a plasmon. The lowest zero that is sharp, or has little loss, is the plasmon at 8.47 eV.", "Up to 8 eV, the mean ε₂ of the transitions between bands has a local peak of 16 at 2.3 eV. For light polarised along a, the ε₂ of the transitions between bands is already over 1 at 0.3 eV, the lowest energy that is looked at, so no onset is given. A clear window, in which it stays under 1 just above the plasmon, is looked for only where the plasmon lies under 5 eV.", "At 633 nm, by axis, ε is 0.17 + 7.9i along a, −1.3 + 20i along b and −3.6 + 3.0i along c. Depending on the polarisation, it reflects 38% along a, 55% along b and 58% along c, a contrast of 20 points.", "Between 0.5 and 5 eV, a small sphere of it in water absorbs with its most prominent peak at 2.00 eV, where its cross-section for each volume is 34 μm² per μm³ and ε is −3.1 + 2.9i for the polarisation that absorbs most. By 5 eV that cross-section has risen further, to 89. The sphere's plasmon needs ε₁ near −3.5 and a small ε₂.", "From 2.80 eV to 2.97 eV the crystal is hyperbolic: ε₁ is negative for one polarisation and positive for another, and in both larger in size than ε₂. The loss matters least at 2.88 eV, where ε is 0.96 + 9.1i along a, −10 + 5.8i along b and 4.2 + 3.8i along c. Its lower end is set by the positive ε₁, and just beyond it ε is 3.3 + 3.3i along c. Its upper end is set by the positive ε₁, and just beyond it ε is 4.8 + 4.9i along c.", "The remaining notes are on the crystal's structure and ground state.", "Learned potentials relaxed some other structures of this formula and put them higher, and DFT didn't calculate them, so one may still be lower."]}, "run_times": {"this_property": ["r²SCAN single point with independent-particle optics (5 atoms, 448 k-points, 112-point k-mesh for the optics, 88 bands, k·p interpolation between the k-points): 64 s on 4 vCPUs (Intel Xeon)."]}}